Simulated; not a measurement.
{"material": "ZrO2 with Sc on 6.25% of the cation sites and compensating vacancies on 1.56% of the O sites, as a (111) film at 0% biaxial strain", "series": ["Fluorite oxides with 2 Sc on cation sites and 1 anion vacancy, in a cell of 32 formula units, as a (111) film at 0% strain: the host changes", "ZrO2 with 2 X on cation sites and 1 anion vacancy, in a cell of 32 formula units, as a (111) film at 0% strain: the element X changes", "ZrO2 with 2n Sc on cation sites and n anion vacancies, in a cell of 32 formula units, as a (111) film at 0% strain: the number n changes", "ZrO2 with 2 Sc on cation sites and 1 anion vacancy, in a cell of 32 formula units, as a (111) film: the strain changes"], "method": "Plane-wave PAW DFT in our DFT code, with static nuclei, in a neutral periodic cell of 32 formula units, Zr30Sc2O63. Structures were searched with the learned potential PET-MAD, which also proposed the steps, and relaxed on r²SCAN+rVV10's forces at the k-point (¼, ¼, ¼). Values in r²SCAN, PBEsol and LDA are each relaxed again in that functional, on its own lattice, and HSE06's are single points on the r²SCAN+rVV10 structures. Energies, gaps and charges are taken on four k-points that include Γ, after a search for lower electronic states, which also tries spin in the main method, and in the others if the gap is narrow. A gap is between the last filled and the first empty level there, a defect's included. The smooth cutoff is centred at 570 eV, or 510 eV in HSE06. The film is a bulk cell with no surfaces, whose plane is held at this strain from the same composition's stress-free polar phase (positive is tensile). It can stretch and shear out of that plane. The polar phase's long axis is a, its polar and spacer layers alternate along b, and its polar axis is c. Space groups are those of the pure oxides. The starting state was tested for a plateau by relaxing its atoms further, towards 0.001 eV/Å, and then its cell if they moved, and any fall of over 0.5 meV per formula unit was kept. The reversed states and any minimum on a route weren't tested so. The cations are in one fixed quasi-random arrangement. Coordinations are Hoppe's effective ones, with their weighted bond lengths. The dopants' and vacancies' sites aren't searched again in the reversed state, so it can differ in energy. Uniform reversal is a climbing elastic band on which the rows of anions along c are held in step, as is the ions' net shift along a and b. The atoms are otherwise free. A barrier is its top over the starting state. That top wasn't tested for a second unstable direction, so a lower way may lie beside it. The polarisation is half the charge that a reversal moves along c, by Berry phases. Those phases, and the images' and the reversed state's energies, are at (¼, ¼, ¼). The steepest slope is the field along c at which the band's own path would run downhill throughout. Nothing is relaxed in a field, so it only estimates the intrinsic coercive field. Real films switch by nuclei and moving walls, at lower fields. The free path holds no atoms, and its barrier depends on the cell's size. It was searched with PET-MAD, on which its way between the saddles rests. The other methods have only the saddle that is highest in the main one.", "known_errors": ["The checks against measurements give mean differences, for r²SCAN+rVV10 unless another method is named. Our marks were set beforehand. A value's is in brackets, and changes between compositions or stresses have to be within 50% of their size, with 80% going the right way.", "The polarisation by the tetragonal route, against spontaneous ones inferred from Y-doped HfO2 films: 12% off on 3 values (mark 20%). This met our marks.", "That polarisation, against √3 times the remanent one of (111) HfO2 films with Ce, Y or Zr: 2.1 times as large on 5 values (mark 20%); the changes are 46% off; 2 of 2 go the right way. This missed our marks. A remanent value counts only the part of a film that is polar and switches.", "The steepest slope of a uniform reversal's energy against its polarisation, on the route where it's least, against the coercive fields along c of (111) HfO2 films with Ce, Y or Zr: 7.7 times as large on 5 values (mark 50%). This missed our marks. Films switch by nuclei and moving walls.", "Barriers have no measured values. Other dopants weren't checked, nor the effects of vacancies or strain.", "VASP's r²SCAN+rVV10 differs by 4% on 22 barriers (of 74 meV per formula unit on average).", "In undoped crystals, on 24 barriers (of 106 meV per formula unit on average), the differences from the RPA are 5% for r²SCAN+rVV10, 7% for r²SCAN, 5% for PBEsol, 9% for LDA and 12% for HSE06.", "The free path is searched twice, the second time harder, and the lower sound one is kept. ", "Our DFT code warns that the Berry phases' mesh is coarse, but 2×2×4 k-points changed 15 polarisations by 0.3% at most.", "Another quasi-random arrangement of the dopants changed 48 uniform barriers by 11% on average, and 37 meV per formula unit at most."], "starting_state": {"r²SCAN+rVV10": {"a_b_c_A": [5.257, 5.055, 5.101], "volume_per_cation_site_A3": 33.9, "by_element": {"Sc": {"coordination": 6.2, "bond_A": 2.139, "bader_charge_e": 2.12}, "Zr": {"coordination": 6.7, "bond_A": 2.143, "bader_charge_e": 2.69}, "O": {"coordination": 3.4, "bond_A": 2.142, "bader_charge_e": -1.35}}, "mean_anion_shifts_from_fluorite_A": {"tetragonal_along_a": 0.343, "polar_along_c": 0.271, "antipolar_along_c": 0.266}, "mean_stress_in_the_plane_GPa": 0.0}, "gap_eV": {"r²SCAN+rVV10": 3.79, "HSE06": 4.92}}, "uniform_reversal": {"by the tetragonal structure": {"motion": "The threefold oxygens go back through their fluorite sites, and the same layers end polar.", "barrier_meV_per_formula_unit": {"r²SCAN+rVV10": 30.3, "r²SCAN": 30.5, "PBEsol": 30.2, "HSE06": 30.9}, "polarisation_uC_per_cm2": {"r²SCAN+rVV10": 49.6, "r²SCAN": 47.8, "PBEsol": 50.3, "LDA": 51.9}, "steepest_slope_as_a_field_there_and_back_MV_per_cm": {"r²SCAN+rVV10": [8.7, 7.8], "r²SCAN": [8.7, 7.7], "PBEsol": [8.6, 7.8], "LDA": [8.4, 7.4]}, "reversed_state's_energy_meV_per_formula_unit": {"r²SCAN+rVV10": 4.3, "r²SCAN": 4.5, "PBEsol": 4.2, "LDA": 3.9}, "r²SCAN+rVV10": {"tetragonal_minimum": "yes", "polarisation_normal_to_the_film_uC_per_cm2": 28.8, "anions'_mean_travel_against_the_cations_A": 0.54, "effective_charge_of_an_anion_over_that_travel_e": -1.97, "images": {"charge_switched_uC_per_cm2": [0.0, 6.5, 13.0, 19.5, 25.1, 37.1, 49.1, 61.5, 74.0, 79.2, 85.6, 92.4, 99.1], "energy_meV_per_formula_unit": [0.0, 5.5, 17.0, 26.4, 28.8, 20.2, 12.7, 21.0, 30.3, 28.5, 20.6, 9.7, 4.3], "largest_force_left_eV_per_A": 0.04}}, "top": {"r²SCAN+rVV10": {"a_b_c_A": [5.234, 5.087, 5.088], "angles_deg": [89.8, 90.4, 90.0], "volume_per_cation_site_A3": 33.87, "by_element": {"Sc": {"coordination": 6.1, "bond_A": 2.13, "bader_charge_e": 2.12}, "Zr": {"coordination": 6.4, "bond_A": 2.138, "bader_charge_e": 2.69}, "O": {"coordination": 3.2, "bond_A": 2.138, "bader_charge_e": -1.35}}, "mean_anion_shifts_from_fluorite_A": {"tetragonal_along_a": 0.291, "polar_along_c": -0.125, "antipolar_along_c": -0.099}, "mean_stress_in_the_plane_GPa": 0.1}, "gap_eV": {"r²SCAN+rVV10": 4.23, "HSE06": 5.36}}}, "with the layers changing roles": {"motion": "The spacer layers turn polar as the polar ones turn into spacers. Halfway is the Pbcn structure, or the tetragonal one where the antipolar shift vanishes.", "barrier_meV_per_formula_unit": {"r²SCAN+rVV10": 35.8, "r²SCAN": 35.1, "PBEsol": 35.5, "HSE06": 34.5}, "polarisation_uC_per_cm2": {"r²SCAN+rVV10": 49.5, "r²SCAN": 47.6, "PBEsol": 50.1, "LDA": 51.9}, "steepest_slope_as_a_field_there_and_back_MV_per_cm": {"r²SCAN+rVV10": [8.5, 7.3], "r²SCAN": [8.5, 6.9], "PBEsol": [8.4, 7.1], "LDA": [8.4, 6.9]}, "reversed_state's_energy_meV_per_formula_unit": {"r²SCAN+rVV10": 12.6, "r²SCAN": 12.4, "PBEsol": 13.4, "LDA": 14.2}, "antipolar_shift_near_halfway_A": {"r²SCAN+rVV10": 0.01, "r²SCAN": 0.01, "PBEsol": 0.01, "LDA": 0.0}, "r²SCAN+rVV10": {"polarisation_normal_to_the_film_uC_per_cm2": 28.8, "anions'_mean_travel_against_the_cations_A": 0.54, "effective_charge_of_an_anion_over_that_travel_e": -1.97, "images": {"charge_switched_uC_per_cm2": [0.0, 2.6, 4.6, 7.5, 11.4, 16.9, 25.2, 33.5, 45.6, 63.3, 76.4, 88.9, 99.0], "energy_meV_per_formula_unit": [0.0, 0.9, 2.9, 6.9, 13.9, 23.0, 28.9, 24.9, 15.0, 25.2, 35.9, 23.2, 12.6], "largest_force_left_eV_per_A": 0.04}}, "top": {"r²SCAN+rVV10": {"a_b_c_A": [5.233, 5.087, 5.081], "angles_deg": [89.8, 90.4, 90.0], "volume_per_cation_site_A3": 33.81, "by_element": {"Sc": {"coordination": 6.0, "bond_A": 2.125, "bader_charge_e": 2.12}, "Zr": {"coordination": 6.4, "bond_A": 2.134, "bader_charge_e": 2.69}, "O": {"coordination": 3.3, "bond_A": 2.135, "bader_charge_e": -1.35}}, "mean_anion_shifts_from_fluorite_A": {"tetragonal_along_a": 0.296, "polar_along_c": -0.137, "antipolar_along_c": 0.115}, "mean_stress_in_the_plane_GPa": -1.1}, "gap_eV": {"r²SCAN+rVV10": 4.21, "HSE06": 5.33}}}, "across the cation planes": {"motion": "The threefold oxygens go on through a plane of cations, by the Pbcm structure. That moves charge the opposite way to the other two routes.", "barrier_meV_per_formula_unit": {"r²SCAN+rVV10": 135.1, "r²SCAN": 144.8, "PBEsol": 137.2, "LDA": 137.7, "HSE06": 163.8}, "polarisation_uC_per_cm2": {"r²SCAN+rVV10": 66.3, "r²SCAN": 67.6, "PBEsol": 66.2, "LDA": 66.4}, "steepest_slope_as_a_field_there_and_back_MV_per_cm": {"r²SCAN+rVV10": [15.1, 14.5], "r²SCAN": [15.8, 15.2], "PBEsol": [15.4, 15.0], "LDA": [16.1, 15.5]}, "reversed_state's_energy_meV_per_formula_unit": {"r²SCAN+rVV10": 1.5, "r²SCAN": 1.5, "PBEsol": 1.5, "LDA": 1.4}, "r²SCAN+rVV10": {"polarisation_normal_to_the_film_uC_per_cm2": 38.6, "anions'_mean_travel_against_the_cations_A": 0.71, "effective_charge_of_an_anion_over_that_travel_e": -2.01, "images": {"charge_switched_uC_per_cm2": [0.0, 7.8, 18.4, 31.8, 48.0, 66.2, 84.2, 100.6, 114.3, 124.9, 132.7], "energy_meV_per_formula_unit": [0.0, 7.4, 34.0, 76.4, 117.1, 135.0, 117.4, 76.4, 34.4, 8.7, 1.5], "largest_force_left_eV_per_A": 0.05}}, "top": {"r²SCAN+rVV10": {"a_b_c_A": [5.289, 5.012, 5.037], "angles_deg": [91.2, 90.3, 90.2], "volume_per_cation_site_A3": 33.37, "by_element": {"Sc": {"coordination": 5.4, "bond_A": 2.087, "bader_charge_e": 2.1}, "Zr": {"coordination": 6.1, "bond_A": 2.126, "bader_charge_e": 2.67}, "O": {"coordination": 3.1, "bond_A": 2.111, "bader_charge_e": -1.34}}, "mean_anion_shifts_from_fluorite_A": {"tetragonal_along_a": 0.35, "polar_along_c": 0.618, "antipolar_along_c": 0.618}, "mean_stress_in_the_plane_GPa": 1.2}, "gap_eV": {"r²SCAN+rVV10": 3.69, "HSE06": 4.77}}}}, "easiest_uniform_route": {"r²SCAN+rVV10": "by the tetragonal structure", "r²SCAN": "by the tetragonal structure", "PBEsol": "by the tetragonal structure", "HSE06": "by the tetragonal structure"}, "lowest_free_path_found": {"search": "PET-MAD relaxed 14 paths, towards 3 reversed states. The one that was kept, by its r²SCAN+rVV10 top, began as the route by the tetragonal structure, taken as a moving front. It has 2 high summits in PET-MAD, of which r²SCAN+rVV10 refined 1.", "barrier_meV_per_formula_unit": {"r²SCAN+rVV10": 28.2, "r²SCAN": 28.8, "PBEsol": 28.1, "LDA": 23.5, "HSE06": 29.1}, "note": "Its rows of oxygen are in step at its top, as at a saddle of uniform reversal, though a single atom can lead the motion there. That top is lower than the bands above found.", "r²SCAN+rVV10": {"barrier_eV_per_cell": 0.9, "rows_of_oxygen_at_the_top": {"under a fifth of the way": 0, "on their way": 7, "over four fifths of the way": 1}}, "top": {"r²SCAN+rVV10": {"a_b_c_A": [5.231, 5.088, 5.09], "angles_deg": [89.7, 90.4, 90.0], "volume_per_cation_site_A3": 33.87, "by_element": {"Sc": {"coordination": 6.1, "bond_A": 2.132, "bader_charge_e": 2.12}, "Zr": {"coordination": 6.4, "bond_A": 2.139, "bader_charge_e": 2.69}, "O": {"coordination": 3.3, "bond_A": 2.139, "bader_charge_e": -1.35}}, "mean_anion_shifts_from_fluorite_A": {"tetragonal_along_a": 0.29, "polar_along_c": -0.126, "antipolar_along_c": -0.099}, "mean_stress_in_the_plane_GPa": 0.3}, "gap_eV": {"r²SCAN+rVV10": 4.28, "HSE06": 5.41}}}, "changes": {"from": "ZrO2 with Sc on 6.25% of the cation sites and compensating vacancies on 1.56% of the O sites, stress-free", "the barrier to uniform reversal by the tetragonal structure, in meV per formula unit": {"r²SCAN+rVV10": 0.5, "r²SCAN": 0.3, "PBEsol": 0.6, "LDA": 0.9, "HSE06": 0.7, "methods_agree_on_the_sign": "too close to tell"}, "the barrier to uniform reversal with the layers changing roles, in meV per formula unit": {"r²SCAN+rVV10": 0.1, "r²SCAN": -0.2, "PBEsol": 0.1, "LDA": 0.5, "HSE06": -0.8, "methods_agree_on_the_sign": "too close to tell"}, "the barrier to uniform reversal across the cation planes, in meV per formula unit": {"r²SCAN+rVV10": 2.5, "r²SCAN": 1.6, "PBEsol": 2.0, "LDA": 4.4, "HSE06": 1.1, "methods_agree_on_the_sign": "too close to tell"}, "the barrier on the lowest free path found, in meV per formula unit": {"r²SCAN+rVV10": 0.3, "r²SCAN": 0.2, "PBEsol": 0.4, "LDA": 0.8, "HSE06": 0.4, "methods_agree_on_the_sign": "too close to tell"}, "the polarisation that reverses by the tetragonal structure, in μC/cm²": {"r²SCAN+rVV10": 0.0, "r²SCAN": 0.0, "PBEsol": 0.0, "LDA": -0.1, "methods_agree_on_the_sign": "too close to tell"}, "the polarisation that reverses across the cation planes, in μC/cm²": {"r²SCAN+rVV10": -0.1, "r²SCAN": 0.0, "PBEsol": 0.0, "LDA": 0.0, "methods_agree_on_the_sign": "too close to tell"}}, "r²SCAN+rVV10_structure_at_the_top_by_the_tetragonal_structure": {"cell_A": [[10.469, 0.053, -0.011], [-0.052, 10.173, -0.011], [-0.052, 0.053, 10.176]], "fractional_positions": {"Sc": "0.9862 0.0053 0.0311; 0.2496 0.5167 0.2903", "Zr": "0.9953 0.0048 0.5260; 0.0099 0.2489 0.2732; 0.0032 0.2481 0.7770; 0.9941 0.5047 0.0305; 0.9951 0.5017 0.5220; 0.0089 0.7522 0.2700; 0.0084 0.7476 0.7797; 0.2573 0.0055 0.2766; 0.2549 0.9954 0.7702; 0.2300 0.2288 0.0115; 0.2391 0.2492 0.5256; 0.2582 0.5041 0.7795; 0.2420 0.7430 0.0299; 0.2411 0.7437 0.5279; 0.4909 0.0067 0.0257; 0.4934 0.0044 0.5271; 0.5101 0.2443 0.2824; 0.5008 0.2500 0.7771; 0.5083 0.5116 0.0150; 0.4929 0.5027 0.5206; 0.5058 0.7455 0.2728; 0.5063 0.7523 0.7703; 0.7608 0.0057 0.2789; 0.7614 0.0028 0.7749; 0.7394 0.2457 0.0276; 0.7432 0.2450 0.5299; 0.7568 0.5045 0.2769; 0.7613 0.5073 0.7754; 0.7468 0.7537 0.0249; 0.7461 0.7461 0.5243", "O": "0.1392 0.1137 0.1491; 0.1062 0.1209 0.3970; 0.1451 0.1156 0.6464; 0.1031 0.1136 0.8988; 0.1077 0.3632 0.1276; 0.1565 0.3691 0.3861; 0.0841 0.3578 0.6273; 0.1590 0.3557 0.8714; 0.1432 0.6174 0.1508; 0.1046 0.6245 0.4007; 0.1472 0.6132 0.6493; 0.1076 0.6112 0.8996; 0.0895 0.8588 0.1231; 0.1655 0.8658 0.3805; 0.0912 0.8625 0.6310; 0.1703 0.8488 0.8721; 0.3875 0.1521 0.1422; 0.3565 0.1367 0.3983; 0.3952 0.1314 0.6485; 0.3507 0.1250 0.8931; 0.4074 0.3940 0.3641; 0.3395 0.3856 0.6344; 0.3998 0.3784 0.9052; 0.3940 0.6113 0.1497; 0.3572 0.6420 0.4018; 0.3971 0.6283 0.6501; 0.3605 0.6321 0.8990; 0.3387 0.8898 0.1284; 0.4192 0.8971 0.3716; 0.3441 0.8839 0.6275; 0.4162 0.8909 0.8763; 0.6400 0.1163 0.1519; 0.6096 0.1148 0.4031; 0.6441 0.1194 0.6537; 0.5994 0.1274 0.9034; 0.5759 0.3630 0.1319; 0.6604 0.3608 0.3816; 0.5843 0.3603 0.6293; 0.6549 0.3749 0.8850; 0.6488 0.6190 0.1434; 0.6041 0.6141 0.3932; 0.6470 0.6156 0.6429; 0.6109 0.6266 0.8919; 0.5841 0.8588 0.1238; 0.6657 0.8564 0.3738; 0.5927 0.8628 0.6274; 0.6626 0.8694 0.8806; 0.8892 0.1405 0.1495; 0.8571 0.1358 0.4003; 0.8956 0.1329 0.6472; 0.8491 0.1396 0.8957; 0.8377 0.3920 0.1267; 0.9107 0.3909 0.3746; 0.8372 0.3891 0.6299; 0.9122 0.3923 0.8797; 0.8960 0.6346 0.1485; 0.8543 0.6331 0.3975; 0.8986 0.6334 0.6476; 0.8583 0.6362 0.8989; 0.8383 0.8912 0.1317; 0.9159 0.8926 0.3771; 0.8402 0.8908 0.6251; 0.9145 0.8911 0.8770"}}, "run_times": ["tighter r²SCAN+rVV10 relaxations of the phases in our DFT code, 6 runs (95 atoms): 45 to 176 s each on 8 vCPUs (AMD EPYC, Intel Xeon).", "one route's r²SCAN+rVV10 relaxations and elastic bands in our DFT code, with starts and steps from PET-MAD, 3 runs (95 atoms): 878 to 1,936 s each on 8 vCPUs (Intel Xeon).", "a search for paths with PET-MAD, and its r²SCAN+rVV10 saddles in our DFT code, 2 runs (95 atoms): 773 to 1,690 s each on 16 vCPUs (AMD EPYC, Intel Xeon).", "r²SCAN+rVV10 single points in our DFT code, with a search for lower electronic states and Bader charges (95 atoms): 1,480 s on 8 vCPUs (AMD EPYC 9755).", "the phases, bands and saddle relaxed again in r²SCAN, in our DFT code, with steps from PET-MAD (95 atoms): 1,336 s on 8 vCPUs (AMD EPYC).", "tighter r²SCAN relaxations of the phases in our DFT code (95 atoms): 364 s on 8 vCPUs (Intel Xeon).", "r²SCAN single points in our DFT code, with a search for lower electronic states (95 atoms): 546 s on 8 vCPUs (AMD EPYC).", "the phases, bands and saddle relaxed again in PBEsol, in our DFT code, with steps from PET-MAD (95 atoms): 3,174 s on 8 vCPUs (Intel Xeon).", "tighter PBEsol relaxations of the phases in our DFT code (95 atoms): 772 s on 8 vCPUs (Intel Xeon).", "PBEsol single points in our DFT code, with a search for lower electronic states (95 atoms): 368 s on 8 vCPUs (Intel Xeon).", "the phases, bands and saddle relaxed again in LDA, in our DFT code, with steps from PET-MAD (95 atoms): 2,304 s on 8 vCPUs (Intel Xeon).", "tighter LDA relaxations of the phases in our DFT code (95 atoms): 216 s on 8 vCPUs (Intel Xeon).", "LDA single points in our DFT code, with a search for lower electronic states (95 atoms): 342 s on 8 vCPUs (Intel Xeon).", "HSE06 single points in our DFT code, with a search for lower electronic states (95 atoms): 2,249 s on 16 vCPUs (AMD EPYC).", "r²SCAN+rVV10 single points in our DFT code, with a search for lower electronic states and Berry phases (95 atoms): 4,283 s on 8 vCPUs (Intel Xeon).", "r²SCAN single points in our DFT code, with a search for lower electronic states and Berry phases (95 atoms): 2,045 s on 8 vCPUs (Intel Xeon).", "PBEsol single points in our DFT code, with a search for lower electronic states and Berry phases (95 atoms): 916 s on 8 vCPUs (Intel Xeon).", "LDA single points in our DFT code, with a search for lower electronic states and Berry phases (95 atoms): 676 s on 8 vCPUs (Intel Xeon)."]}